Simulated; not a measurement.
{"material": "amorphous SiO₂/largely crystalline HfO₂ with an oxide layer of 75% Zr and 25% Ti", "family": "dipole layers between amorphous silica and largely crystalline hafnia", "design": {"dopant": "Zr", "codopant": "Ti", "share": 25}, "added_cations_1e14_per_cm2": {"Ti": 1.81, "Zr": 5.44}, "method": "Learned potentials made this structure. NEP89 quenched the two films, and PET-MAD relaxed them, and then, with every mass set to 25 u, melted the middle of the stack at 5000 K, held it at 3200 K for 4.5 ps, cooled it to 1400 K in 9 ps and then to 100 K, and relaxed it. r²SCAN at 500 eV (PAW, Γ point, dipole correction) then relaxed it for up to 12 steps, towards 0.12 eV/Å. Atoms tagged 0 stayed where the potentials put them, and those tagged 2 moved as one body. The undoped stacks' and crystalline oxides' values were calculated beforehand in the DFT code, with the same PAW files. A threshold shift is the vacuum step of a blank, which is the same stack with a layer of HfO₂, less this stack's.", "check_against_measurements": "This method missed its check: for six elements, differences between mean shifts were 0.32 V off, where 0.25 was allowed and predicting no change gives 0.44. That supports a large change's direction, and not its size. The other quantities are unchecked. Measured with Ti alone, in other stacks: about +0.25 V for 1 nm of its oxide (Maeng et al., Applied Physics Letters 96, 082905, 2010). No measured shift was compared for Zr.", "limits": "There is no silicon channel, gate metal or fixed charge, and the layer was put at the interface by hand. The potentials have no explicit long-range electrostatics. PET-MAD's energies favour large dipoles more than r²SCAN's do, so it probably exaggerates differences between layers. The slab's free faces can set its gap. The melt's height is fixed by an assumed volume for each oxide, which the added thickness mostly repeats.", "note": "This is one small glass. Its step scatters from glass to glass by 0.6 to 1.2 V, depending on the layer, so only the mean of many is a prediction. A state's shares are as the DFT code divides it among the atoms, and another division would give other shares.", "zero_of_the_shifts": "The blank only adds HfO₂ to HfO₂, which should shift nothing, yet its vacuum step lies 0.26 ± 0.05 V from that of the stack with no layer, for an unknown cause. So the zero of these shifts is unsure by about that much, and those from the blank were mostly more negative than the measured ones. This layer's mean shift is negative from the blank and positive from the stack with no layer, so the calculation doesn't show which way it moves a threshold.", "threshold_shift_of_all_cells_V": {"mean": -0.047, "standard_error": 0.061, "cells": 127, "mean_from_the_stack_with_no_layer": 0.218}, "r2SCAN": {"vacuum_step_hafnia_less_silica_eV": -0.339, "slab_gap_eV": 3.228, "highest_filled_state_shares": {"O": 0.96, "Si": 0.0, "Hf": 0.04, "Zr": 0.0, "Ti": 0.0}, "lowest_empty_state_shares": {"O": 0.23, "Si": 0.02, "Hf": 0.01, "Zr": 0.01, "Ti": 0.73}, "threshold_shift_V": -1.027, "largest_force_left_eV_per_angstrom": 0.083, "dopants": {"Ti": {"effective_coordination_number": 3.89, "oxygen_bond_angstrom": 1.815, "share_of_its_oxygens_on_Si": 0.5, "share_of_its_oxygens_on_Hf": 0.38}, "Zr": {"effective_coordination_number": 5.19, "oxygen_bond_angstrom": 2.077, "share_of_its_oxygens_on_Si": 0.29, "share_of_its_oxygens_on_Hf": 0.67}}, "Si_O_Si_bridges": 42, "oxygens_on_one_Si": 12, "O_O_bonds": 0}, "structure_from_the_learned_potentials": {"cell_angstrom": [10.5, 10.5, 29.0], "elements": "O O O O O Si Si O Si Si Si Si O O O O O O Si O O O Si O Si Si O Si Si O O O O O O Si O O O O Si O O O O Si Si Si O O O Si Si Si O O O O O O O Si O O O Si O O Si Si O O Hf O O O Hf Hf O O O O Hf O O Hf O O Hf O Hf O O O Hf O O O O O Hf Hf O O O O O O O Hf O O O O O O O Hf Hf Hf Hf O O O O O Hf O O Hf Hf O O Hf Hf O O Hf Hf O Hf Hf O O Zr O O Ti O O Zr O O O O O O Zr O Zr Zr O O O O Ti Zr O", "tags": "000111011101001011000011101100111010001100010100101011000010011110001111122112112121112111222211122221122222211211121122211122222212112112111221111111111111111111111111", "positions_angstrom": [[0.65, 7.372, 8.566], [7.923, 1.244, 8.795], [8.606, 9.774, 5.782], [6.504, 4.192, 15.416], [3.12, 9.774, 10.587], [8.268, 6.576, 9.746], [7.054, 9.508, 6.224], [7.532, 6.428, 11.198], [7.992, 2.833, 9.157], [5.291, 3.459, 10.899], [3.577, 5.791, 7.157], [3.9, 8.965, 11.757], [9.646, 9.429, 8.089], [1.666, 3.479, 5.23], [9.023, 7.968, 10.098], [0.365, 2.667, 7.328], [9.821, 4.72, 12.126], [0.961, 4.958, 14.174], [6.63, 6.561, 6.96], [2.725, 1.775, 6.851], [2.504, 6.864, 6.557], [7.392, 6.573, 8.404], [0.744, 1.146, 12.648], [1.426, 1.277, 11.189], [8.417, 0.12, 13.04], [6.426, 0.661, 8.532], [5.666, 0.402, 9.926], [10.11, 4.304, 10.539], [10.016, 9.482, 6.521], [9.395, 3.806, 5.457], [9.252, 2.984, 10.168], [9.414, 5.461, 9.656], [6.395, 7.067, 13.567], [0.58, 0.2, 6.338], [7.353, 0.665, 11.951], [1.262, 1.297, 7.341], [8.175, 3.65, 7.77], [7.003, 2.709, 5.53], [6.594, 3.327, 9.892], [3.879, 3.66, 10.118], [0.353, 3.848, 6.181], [1.536, 0.612, 8.77], [5.041, 6.431, 7.248], [1.849, 0.449, 13.558], [3.737, 4.37, 6.411], [10.255, 4.032, 13.587], [5.783, 1.675, 5.84], [3.136, 2.977, 5.846], [9.91, 0.244, 12.446], [4.432, 2.27, 5.113], [5.009, 10.017, 12.367], [7.929, 3.869, 6.183], [2.678, 4.773, 10.063], [1.724, 0.022, 10.234], [6.676, 9.743, 7.797], [6.801, 7.912, 6.055], [5.627, 1.62, 7.474], [6.175, 0.134, 5.398], [2.737, 5.661, 11.432], [0.434, 5.36, 6.798], [0.163, 8.031, 6.104], [10.286, 8.551, 9.271], [0.619, 9.354, 10.36], [5.178, 2.122, 11.804], [5.481, 4.701, 11.911], [0.928, 6.899, 7.011], [2.892, 5.455, 8.588], [7.207, 5.324, 6.073], [5.804, 0.666, 11.526], [8.037, 4.219, 15.93], [1.161, 4.14, 10.135], [0.326, 2.593, 13.197], [2.074, 9.383, 14.725], [1.502, 0.114, 21.874], [10.246, 8.219, 23.884], [4.154, 1.683, 17.594], [2.18, 2.16, 16.547], [3.249, 1.531, 22.358], [2.606, 0.18, 16.2], [10.442, 9.608, 19.414], [6.75, 0.161, 23.829], [1.46, 1.873, 18.383], [10.247, 6.779, 22.361], [6.114, 7.362, 16.464], [8.087, 8.914, 16.153], [8.502, 0.017, 19.726], [4.997, 7.894, 22.071], [3.265, 6.768, 20.228], [1.465, 0.5, 19.833], [1.821, 6.406, 17.823], [4.998, 9.367, 23.459], [8.509, 5.365, 21.875], [3.248, 0.161, 23.831], [8.495, 7.891, 22.073], [0.926, 7.978, 18.945], [5.839, 6.971, 19.502], [8.332, 0.885, 14.438], [6.744, 8.22, 23.887], [4.998, 2.645, 22.067], [6.75, 5.41, 23.83], [4.998, 4.116, 23.458], [4.467, 10.23, 16.968], [0.493, 7.281, 12.505], [10.251, 5.41, 23.834], [3.248, 5.412, 23.832], [3.249, 8.221, 23.885], [8.509, 0.114, 21.875], [1.5, 5.364, 21.875], [10.25, 0.159, 23.832], [6.406, 8.652, 15.004], [10.134, 1.427, 20.245], [8.498, 2.642, 22.072], [4.429, 5.234, 17.266], [3.483, 3.145, 15.372], [9.015, 4.03, 14.599], [1.498, 7.892, 22.074], [4.086, 8.698, 15.323], [1.438, 5.092, 19.765], [3.247, 6.782, 22.36], [6.746, 6.781, 22.361], [1.498, 9.366, 23.46], [5.936, 10.431, 15.739], [6.889, 1.238, 20.219], [3.106, 4.112, 19.592], [5.003, 0.118, 21.874], [10.25, 2.97, 23.882], [8.499, 9.365, 23.46], [6.746, 2.971, 23.884], [1.501, 2.642, 22.071], [1.501, 4.116, 23.46], [7.882, 7.527, 17.555], [3.25, 2.97, 23.884], [5.824, 3.605, 19.312], [5.044, 1.773, 19.432], [6.747, 1.532, 22.359], [3.93, 5.79, 14.63], [8.931, 0.79, 17.932], [8.502, 4.116, 23.459], [4.768, 5.19, 19.472], [7.837, 8.777, 19.064], [4.508, 8.488, 19.753], [10.25, 1.529, 22.358], [4.999, 5.367, 21.873], [3.283, 1.377, 20.314], [9.093, 7.251, 12.905], [0.223, 9.464, 15.339], [5.22, 10.201, 18.892], [4.7, 4.408, 15.595], [2.487, 9.258, 19.561], [9.433, 6.702, 14.626], [3.592, 6.97, 16.427], [9.996, 7.49, 17.518], [0.708, 4.106, 16.881], [2.919, 8.388, 12.927], [0.26, 1.664, 16.132], [8.362, 3.061, 16.97], [10.365, 4.046, 19.48], [0.2, 5.981, 16.253], [0.171, 6.746, 20.203], [2.128, 6.383, 13.205], [9.994, 2.694, 18.081], [3.958, 8.318, 17.829], [8.511, 5.591, 16.732], [4.757, 7.688, 11.218], [1.807, 7.25, 15.278], [5.859, 6.471, 12.025], [9.351, 0.203, 16.006], [8.079, 9.034, 13.322]]}, "structure_after_r2SCAN": {"cell_angstrom": [10.5, 10.5, 29.0], "elements": "O O O O O Si Si O Si Si Si Si O O O O O O Si O O O Si O Si Si O Si Si O O O O O O Si O O O O Si O O O O Si Si Si O O O Si Si Si O O O O O O O Si O O O Si O O Si Si O O Hf O O O Hf Hf O O O O Hf O O Hf O O Hf O Hf O O O Hf O O O O O Hf Hf O O O O O O O Hf O O O O O O O Hf Hf Hf Hf O O O O O Hf O O Hf Hf O O Hf Hf O O Hf Hf O Hf Hf O O Zr O O Ti O O Zr O O O O O O Zr O Zr Zr O O O O Ti Zr O", "tags": "000111011101001011000011101100111010001100010100101011000010011110001111122112112121112111222211122221122222211211121122211122222212112112111221111111111111111111111111", "positions_angstrom": [[0.65, 7.372, 8.566], [7.923, 1.244, 8.795], [8.606, 9.774, 5.782], [6.474, 4.156, 15.297], [3.142, 9.789, 10.543], [8.278, 6.564, 9.738], [7.054, 9.508, 6.224], [7.54, 6.394, 11.175], [7.99, 2.831, 9.158], [5.292, 3.437, 10.894], [3.577, 5.791, 7.157], [3.924, 8.942, 11.685], [9.646, 9.429, 8.089], [1.666, 3.479, 5.23], [9.032, 7.958, 10.089], [0.365, 2.667, 7.328], [9.846, 4.743, 12.067], [0.953, 4.939, 14.131], [6.63, 6.561, 6.96], [2.725, 1.775, 6.851], [2.504, 6.864, 6.557], [7.392, 6.573, 8.404], [0.751, 1.148, 12.606], [1.445, 1.293, 11.155], [8.411, 0.089, 12.92], [6.426, 0.661, 8.532], [5.625, 0.402, 9.89], [10.13, 4.306, 10.495], [10.016, 9.482, 6.521], [9.395, 3.806, 5.457], [9.262, 2.988, 10.148], [9.43, 5.461, 9.607], [6.248, 7.107, 13.47], [0.58, 0.2, 6.338], [7.374, 0.651, 11.811], [1.262, 1.297, 7.341], [8.175, 3.65, 7.77], [7.003, 2.709, 5.53], [6.591, 3.313, 9.88], [3.892, 3.632, 10.087], [0.353, 3.848, 6.181], [1.536, 0.612, 8.77], [5.041, 6.431, 7.248], [1.87, 0.458, 13.501], [3.737, 4.37, 6.411], [10.25, 4.029, 13.524], [5.783, 1.675, 5.84], [3.136, 2.977, 5.846], [9.921, 0.248, 12.379], [4.432, 2.27, 5.113], [5.032, 9.985, 12.328], [7.929, 3.869, 6.183], [2.695, 4.747, 10.05], [1.739, 0.023, 10.228], [6.676, 9.743, 7.797], [6.801, 7.912, 6.055], [5.627, 1.62, 7.474], [6.175, 0.134, 5.398], [2.773, 5.646, 11.396], [0.434, 5.36, 6.798], [0.163, 8.031, 6.104], [10.295, 8.555, 9.273], [0.64, 9.348, 10.354], [5.171, 2.097, 11.793], [5.487, 4.68, 11.894], [0.928, 6.899, 7.011], [2.892, 5.455, 8.588], [7.207, 5.324, 6.073], [5.803, 0.651, 11.488], [8.003, 4.156, 15.826], [1.176, 4.126, 10.091], [0.326, 2.6, 13.125], [2.035, 9.369, 14.649], [1.357, -0.01, 21.742], [10.102, 8.095, 23.753], [4.065, 1.631, 17.523], [2.115, 2.115, 16.476], [3.104, 1.406, 22.226], [2.519, 0.105, 16.164], [10.331, 9.484, 19.346], [6.606, 0.037, 23.697], [1.362, 1.798, 18.285], [10.102, 6.655, 22.229], [6.104, 7.319, 16.33], [8.067, 8.876, 15.968], [8.385, -0.082, 19.598], [4.853, 7.77, 21.939], [3.111, 6.711, 20.097], [1.344, 0.404, 19.716], [1.78, 6.357, 17.674], [4.854, 9.243, 23.328], [8.365, 5.241, 21.743], [3.104, 0.037, 23.699], [8.351, 7.767, 21.941], [0.864, 7.893, 18.859], [5.758, 6.884, 19.58], [8.252, 0.854, 14.311], [6.6, 8.096, 23.755], [4.853, 2.521, 21.936], [6.605, 5.286, 23.698], [4.854, 3.992, 23.326], [4.392, 10.167, 16.935], [0.525, 7.279, 12.442], [10.107, 5.286, 23.703], [3.104, 5.288, 23.7], [3.105, 8.097, 23.753], [8.365, -0.01, 21.743], [1.356, 5.24, 21.744], [10.106, 0.035, 23.7], [6.334, 8.665, 14.92], [10.001, 1.335, 20.099], [8.354, 2.518, 21.94], [4.388, 5.187, 17.165], [3.441, 3.086, 15.294], [8.986, 4.0, 14.496], [1.353, 7.768, 21.942], [4.047, 8.671, 15.262], [1.328, 4.99, 19.635], [3.102, 6.657, 22.228], [6.601, 6.657, 22.229], [1.354, 9.242, 23.328], [5.888, 10.405, 15.752], [6.775, 1.144, 20.093], [3.018, 4.03, 19.496], [4.859, -0.006, 21.742], [10.106, 2.846, 23.75], [8.354, 9.241, 23.328], [6.602, 2.847, 23.752], [1.357, 2.518, 21.939], [1.356, 3.992, 23.328], [7.894, 7.482, 17.361], [3.106, 2.846, 23.752], [5.734, 3.542, 19.233], [4.918, 1.718, 19.369], [6.603, 1.408, 22.227], [3.876, 5.73, 14.557], [8.871, 0.697, 17.817], [8.357, 3.992, 23.327], [4.678, 5.115, 19.391], [7.728, 8.698, 18.879], [4.43, 8.415, 19.707], [10.105, 1.405, 22.226], [4.855, 5.242, 21.742], [3.138, 1.29, 20.197], [9.126, 7.242, 12.815], [0.156, 9.467, 15.148], [5.1, 10.146, 18.854], [4.661, 4.346, 15.512], [2.404, 9.206, 19.369], [9.407, 6.669, 14.533], [3.544, 6.923, 16.348], [9.992, 7.469, 17.356], [0.686, 4.045, 16.828], [2.953, 8.36, 12.851], [0.204, 1.622, 16.019], [8.306, 2.967, 16.836], [10.247, 3.951, 19.402], [0.193, 5.912, 16.161], [0.058, 6.634, 20.057], [2.144, 6.37, 13.171], [9.91, 2.599, 18.013], [3.999, 8.198, 17.764], [8.501, 5.513, 16.632], [4.77, 7.699, 11.061], [1.778, 7.244, 15.171], [5.82, 6.47, 11.932], [9.281, 0.183, 15.88], [8.065, 9.004, 13.159]]}, "run_times": ["melt and quench of 2 cells with the learned potential PET-MAD, 64 runs (168 atoms): 2,771 to 4,837 s each on 4 vCPUs (AMD EPYC, Intel Xeon).", "r²SCAN relaxation, 128 runs (168 atoms): 106 to 725 s each on 16 vCPUs (AMD EPYC, Intel Xeon).", "HSE06 single point, 4 runs (168 atoms): 511 to 561 s each on 16 vCPUs (AMD EPYC)."]}